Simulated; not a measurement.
{"formula": "GaNb4S8", "space_group": "F-43m", "property": "relaxed structure and ground state", "method": {"name": "r²SCAN+D3", "program": "dft", "in_general": "The crystal is relaxed with density functional theory in a plane-wave PAW code, using r²SCAN+D3, with spin. That is r²SCAN, a meta-GGA functional, with the D3(BJ) correction for dispersion forces. DFT starts from a learned potential's guess (PET-MAD or PET-OMat) where that lies near the starting structure, and from the starting structure too where the guess goes far. A few collinear magnetic orders are tried wherever a moment survives, and the relaxation keeps the starting symmetry unless such an order lowers it. All this is at 0 K, for perfectly ordered crystals, without zero-point energy, spin–orbit coupling or a Hubbard U. D3 adds an attraction between pairs of atoms, whose strength goes by their elements and their numbers of neighbours. It is used with Becke–Johnson damping and without its three-body term. D4 has one, but its pair terms differ too, since they depend on charges and have other fitted numbers. In the binding between layers, chains or molecules, that difference outweighed the triples in about half of 38 crystals that we compared. For some elements the pairs' strength can change abruptly with the number of neighbours, which put steps of up to 75 meV per atom in the energies of their measured crystals as we scaled the cells. Such steps turned up with Cr, Mn, Fe, Co, Ni, Ge, Mo, Tc, Ru, Pd, In, Sn, W, Re, Tl and Pb, though seldom with some of them."}, "values": {"volume_Å3_per_atom": 19.05, "density_g_per_cm3": 4.68, "formation_energy_eV_per_atom": -1.209, "band_gap_eV": 0.0, "magnetic_order": "none"}, "structure": {"cell": {"a": 9.969}, "sites": [["Ga", "4a", 0, 0, 0], ["Nb", "16e", 0.3947, 0.3947, 0.3947], ["S", "16e", 0.1324, 0.1324, 0.1324], ["S", "16e", 0.6327, 0.6327, 0.6327]], "relaxed_in": "r²SCAN+D3", "starting_structure": "a measured one from the Crystallography Open Database", "before_relaxation": {"space_group": "F-43m", "cell": {"a": 9.985}, "sites": [["Ga", "4a", 0, 0, 0], ["Nb", "16e", 0.3946, 0.3946, 0.3946], ["S", "16e", 0.1329, 0.1329, 0.1329], ["S", "16e", 0.6328, 0.6328, 0.6328]]}}, "measured": ["Measured at 293 K: a = 9.985 Å (Pocha et al., Journal of the American Chemical Society, 2005; COD 4100183). The relaxed volume is 0.5% smaller. In the measured cell, the relaxed fractional coordinates put every atom within 0.01 Å of its measured place."], "notes_on_the_results": {"notes": ["Relaxed GaNb₄S₈: space group F-43m, 13 atoms in the primitive cell, 19.05 Å³ per atom, 4.68 g/cm³", "Neighbours: Ga has 4 S at 2.29 Å [GaS₄ tetrahedron]. Nb has 6 S (3 at 2.40 and 3 at 2.64 Å) and 3 Nb at 2.97 Å [NbS₆ octahedron, angles 78 to 102°]. S1 has 1 Ga at 2.29 Å and 3 Nb at 2.64 Å. S2 has 3 Nb at 2.40 Å.", "Formation energy: −1.209 eV per atom, from α-Ga (space group Cmce), bcc Nb (space group Im-3m) and orthorhombic S₈ (space group Fddd).", "Magnetism: no moments. No lower state came from starting with parallel or opposed spins.", "Band gap (r²SCAN+D3): none, so it is a metal. The density of states at the Fermi level, averaged over about 0.1 eV, is 0.47 per eV per atom."]}, "run_times": {"this_calculation": ["r²SCAN+D3 single point, 8 runs (13 atoms): from 6 s (5×5×5 k-mesh, light settings) to 37 s (5×5×5 k-mesh, spin-polarised, light settings) on 4 vCPUs (Intel Xeon), summing to 2.3 min.", "r²SCAN+D3 single point, 3 runs (26 atoms, 64 k-points, spin-polarised, light settings): 10 to 13 s each on 16 vCPUs (AMD EPYC), summing to 35 s.", "r²SCAN+D3 relaxation (13 atoms, 6×6×6 k-mesh, 6 steps): 13 s on 16 vCPUs (Intel Xeon).", "r²SCAN+D3 single point with band energies (13 atoms, 6×6×6 k-mesh, bands at 45 k-points): 42 s on 4 vCPUs (Intel Xeon).", "s-dftd3, D3 dispersion energies at several volumes (13 atoms): 1 s on 4 vCPUs (AMD EPYC).", "Together these used 25 vCPU-minutes."]}}